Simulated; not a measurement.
{"formula": "NaCeCuTe3", "space_group": "Cmcm", "property": "Bader charges", "method": {"name": "r²SCAN+rVV10, with Bader's analysis of the density", "program": "our DFT code", "known_error": "In our tests on over 100 crystals, our DFT code's and VASP's mean charges of an element differed by 0.01 e in the median, and by about 0.3 e at most, in perchlorates, where our DFT code's match a calculation with all the electrons."}, "notes": ["A Bader charge is not an oxidation state: in a salt it's usually smaller, and in an alloy it also counts how the atoms share the space.", "Our own script averages the atoms' charges, and gives any maximum of the density on a bond between two like atoms of a non-metal or metalloid to those atoms.", "The values leave out spin–orbit coupling.", "The remaining notes are on the crystal's structure and ground state.", "r²SCAN leaves the 4f electron of trivalent Ce at the Fermi level, which can make an insulator a metal. A partly filled 4f shell has several states in r²SCAN, and a calculation can end in one that is up to 0.1 eV per atom above the lowest.", "r²SCAN+rVV10 puts Cu's and Ag's filled d levels too high, so such a compound's gap is typically 0.6 to 1.1 eV too narrow, and can close.", "With spin–orbit coupling a gap in r²SCAN+rVV10 is usually too narrow, so it needn't be nearer the real one than the gap without."], "caution": "The crystal's structure or ground state is in some doubt; see the notes after the results.", "structure": {"cell": {"a": 4.293, "b": 14.34, "c": 11.398}, "sites": [["Na", "4c", 0, 0.2425, 0.25], ["Ce", "4a", 0, 0, 0], ["Cu", "4c", 0, 0.5258, 0.25], ["Te", "4c", 0, 0.9176, 0.25], ["Te", "8f", 0, 0.3594, 0.5734]], "relaxed_in": "r²SCAN+rVV10", "starting_structure": "a calculated one from the Alexandria database"}, "values": {"mean_charges_e": {"Na": 0.87, "Ce": 1.66, "Cu": 0.14, "Te": -0.89}, "mean_basin_volumes_Å3": {"Na": 10.7, "Ce": 20.7, "Cu": 16.3, "Te": 42.6}}, "ground_state": {"method": "r²SCAN+rVV10", "program": "our DFT code", "energy_above_hull_meV_per_atom": 43, "magnetic_order": "none"}, "notes_on_the_results": {"notes": ["The remaining notes are on the crystal's structure and ground state.", "Its Ce comes out tetravalent, with no moment, which is doubtful in a compound without N, O, F or Cl: in our tests Ce was trivalent in all 30 such compounds that had a gap and a measured structure, though most of their formulas ask for that. So the real crystal, if it exists, may have moments on Ce, and then a narrower gap or none, whatever the method's usual error."]}, "run_times": {"this_property": ["Our DFT code, r²SCAN+rVV10 single point with Bader charges (12 atoms, 108 k-points): 2.3 min on 4 vCPUs (AMD EPYC)."]}}